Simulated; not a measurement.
{"formula": "NdFe4Sb12", "space_group": "Im-3", "property": "relaxed structure and formation energy", "method": {"name": "r²SCAN", "program": "our DFT code", "known_error": "On magnetic metals in our tests, it missed measured formation enthalpies by 0.08 eV per atom and volumes by 2% on average. Its competing phases and elements may have used any of our builds. Put on one zero, their energies agreed within 0.13 meV per atom in nine of ten, but about one magnetic run in fifty ended in another state."}, "notes": ["A learned potential took the relaxation's first steps, and DFT finished it. No distortion of lower symmetry was looked for, except any that an order of spins or orbitals brings, so the crystal may be unstable against one.", "The hull is built from a list of measured and predicted phases of these elements, in the same method. Most of those were relaxed by a learned potential and then loosely by DFT, which in a few left the potential's cell as it was.", "The states at the Fermi level are averaged over about 0.1 eV.", "The formation energy is relative to double hcp Nd, ferromagnetic bcc Fe and rhombohedral Sb.", "Our list of phases has no other structure of this formula, so none was compared.", "Nd is calculated as trivalent, with its 4f electrons held in the core, so their moment and levels are left out. Its PAW file is pslibrary's, regenerated with an added f projector that was set by agreement with VASP.", "Holding 4f in the core leaves false steps in formation energy from one lanthanide to the next. The energy above the hull mostly cancels these steps. r²SCAN puts the magnetic metals Cr, Fe and Co too low in energy beside many of their compounds, so one that has been made can seem unstable, most of all where that element is among its competing phases. In our tests, the formation energies of CoSb, Co₂P, Zr₂Co, HfCo₂, FeGe, FeSi and Cr₃Si lay about 0.1 to 0.2 eV per atom above measured ones, but those of Pt's alloys with Cr or Fe (CrPt₃, FePt, FePt₃ and Fe₃Pt) lay about as far below. A frozen 4f shell overstates the lanthanides' contraction.", "r²SCAN can give a metal moments that are too large, or that the real one lacks, and can choose the wrong order."], "structure": {"cell": {"a": 9.175}, "sites": [["Nd", "2a", 0, 0, 0], ["Fe", "8c", 0.25, 0.25, 0.25], ["Sb", "24g", 0, 0.1606, 0.3354]], "relaxed_in": "r²SCAN", "before_relaxation": {"source": "a calculated one from the Materials Project", "space_group": "Im-3", "cell": {"a": 9.134}, "sites": [["Nd", "2a", 0, 0, 0], ["Fe", "8c", 0.25, 0.25, 0.25], ["Sb", "24g", 0, 0.1621, 0.3348]]}}, "values": {"formation_energy_eV_per_atom": -0.109, "energy_above_hull_meV_per_atom": 63, "band_gap_eV": 0.0, "states_at_fermi_level_per_eV_per_atom": 0.21, "unenhanced_sommerfeld_coefficient_mJ_per_K2_per_mol_of_atoms": 0.5, "density_g_per_cm3": 7.86, "volume_Å3_per_atom": 22.71, "magnetic_order_without_4f_moments": "antiferromagnetic", "kind_of_order_is_decided_in_this_method": true, "net_moment_without_4f_moments_μB_per_formula_unit": 0.0, "dimensions_of_bonding": 3, "is_polar": false, "nearest_neighbours_Å": {"Fe–Sb": 2.56, "Nd–Sb": 3.41}, "neighbours": {"Nd": "12 Sb at 3.41 Å [distorted icosahedron]", "Fe": "6 Sb at 2.56 Å [octahedron, angles 85 to 95°]", "Sb": "2 Fe at 2.56 Å (127° apart), 2 Sb at 2.95 and 3.02 Å and 1 Nd at 3.41 Å"}, "shortest_distances_of_other_pairs_Å": {"Nd–Fe": 3.97}, "lowest_mixture_of_other_formulas": [{"formula": "Sb", "share_of_atoms": 0.559}, {"formula": "Fe", "share_of_atoms": 0.235}, {"formula": "Nd2Sb5", "space_group": "P2_1/m", "share_of_atoms": 0.206, "formation_energy_eV_per_atom": -0.835, "structure_is_by_analogy": true}], "energy_above_that_mixture_meV_per_atom": 63}, "notes_on_the_results": {"notes": ["The relaxed crystal is itself among the listed phases, one from the Materials Project, and the Materials Project or the COD lists a sample in its space group.", "A further run with spin–orbit coupling didn't finish."]}, "run_times": {"relaxation_and_ground_state": ["The learned potential PET-OMat, first guess at the structure, which DFT may not use (17 atoms): 8 s on 4 vCPUs (AMD EPYC).", "Our DFT code, r²SCAN single point, 6 runs (17 atoms): from 13 s (5×5×5 k-mesh, light settings) to 25 s (108 k-points, spin-polarised, light settings) on 4 vCPUs (AMD EPYC), summing to 2.0 min.", "Our DFT code, r²SCAN single point, 13 runs (spin-polarised): from 9 s (17 atoms, 5×5×5 k-mesh, light settings) to 68 s (34 atoms, 128 k-points) on 16 vCPUs (AMD EPYC), summing to 6.3 min.", "Our DFT code, r²SCAN relaxation, 5 runs (spin-polarised): from 17 s (17 atoms, 5×5×5 k-mesh, 4 steps) to 54 s (34 atoms, 54 k-points, 5 steps) on 16 vCPUs (AMD EPYC), summing to 2.5 min.", "Our DFT code, r²SCAN single point with band energies (34 atoms, 128 k-points, bands at 32 k-points, spin-polarised): 88 s on 16 vCPUs (AMD EPYC)."]}}